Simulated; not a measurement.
{"formula": "Ca2NCl", "space_group": "R-3m", "property": "Seebeck coefficient against doping and temperature", "of": {"carriers": "holes"}, "method": {"name": "Boltzmann equation at a constant relaxation time, on HSE06's bands with spin–orbit coupling, as our own script fitted them to its levels and r²SCAN's", "program": "Our DFT code and BoltzTraP2 26.3.1", "known_error": "In our only tests with gaps over 1 eV in r²SCAN, on three oxides and TiCoSb, whose gaps reach 2.2 eV, it fell short of all 14 measured coefficients, typically by a third."}, "notes": ["BoltzTraP2 interpolated the bands from 224 k-points that symmetry leaves distinct, and misses further points near the edges by about 1 meV.", "Each mass is that of one parabolic band with as many holes and the same conductivity or Seebeck coefficient.", "The values without an axis are for grains of all orientations side by side.", "While one sign of carrier conducts, the coefficient depends on how the relaxation time changes with energy, and not on its length. The second set of values has scattering in proportion to the density of states, which in doped crystals missed measurements by more, nearly always falling short, and sometimes had the wrong sign.", "Doping only moves the Fermi level in the static crystal's bands, which is crude at 10²¹ per cm³. Phonon drag and polarons are left out, and whether the crystal can be so doped or so heated isn't calculated.", "The remaining notes are on the crystal's structure and ground state.", "The gap in r²SCAN is typically 20 to 30% too narrow, by our tests."], "caution": "Some of these results are doubtful; see the notes after them.", "values": {"net_doping_per_cm3": [1e+18, 1e+19, 1e+20, 1e+21], "seebeck_coefficient_microvolt_per_K": {"300 K": [864, 666, 468, 268], "600 K": [904, 705, 507, 308], "900 K": [931, 732, 534, 335]}, "seebeck_coefficient_with_scattering_by_density_of_states_microvolt_per_K": {"300 K": [860, 662, 464, 270], "600 K": [928, 730, 532, 334], "900 K": [970, 772, 574, 376]}, "seebeck_coefficient_by_axis_microvolt_per_K": {"a": {"300 K": [868, 670, 471, 272], "600 K": [905, 707, 509, 309], "900 K": [932, 734, 535, 336]}, "c": {"300 K": [824, 626, 427, 226], "600 K": [877, 678, 480, 282], "900 K": [910, 712, 513, 315]}}, "conductivity_over_relaxation_time_1e18_per_ohm_m_s": {"300 K": [0.0052, 0.052, 0.52, 5.1], "600 K": [0.004, 0.04, 0.39, 3.9], "900 K": [0.0034, 0.034, 0.34, 3.3]}, "conductivity_over_relaxation_time_by_axis_1e18_per_ohm_m_s": {"a": {"300 K": [0.0071, 0.071, 0.71, 7.0], "600 K": [0.0055, 0.055, 0.55, 5.4], "900 K": [0.0047, 0.047, 0.47, 4.7]}, "c": {"300 K": [0.0013, 0.013, 0.13, 1.2], "600 K": [0.00076, 0.0076, 0.076, 0.73], "900 K": [0.00058, 0.0058, 0.058, 0.56]}}, "fermi_level_below_the_valence_band_top_eV": {"300 K": [-0.21, -0.15, -0.09, -0.02], "600 K": [-0.46, -0.34, -0.22, -0.1], "900 K": [-0.72, -0.54, -0.36, -0.18]}, "conductivity_mass_in_electron_masses": {"300 K": [5.4, 5.4, 5.4, 5.6], "600 K": [7.1, 7.1, 7.1, 7.3], "900 K": [8.4, 8.4, 8.4, 8.5]}, "seebeck_mass_in_electron_masses": {"300 K": [18, 18, 18, 17], "600 K": [12, 12, 12, 12], "900 K": [9.8, 9.9, 9.8, 9.7]}, "highest_power_factor_over_relaxation_time_1e10_W_per_m_K2_s": {"300 K": 36, "600 K": 37, "900 K": 37}, "doping_at_that_power_factor_per_cm3": {"300 K": 1e+21, "600 K": 1e+21, "900 K": 1e+21}, "seebeck_coefficient_at_that_power_factor_microvolt_per_K": {"300 K": 268, "600 K": 308, "900 K": 335}, "gap_of_these_bands_eV": 3.5}, "structure": {"cell": {"a": 3.647, "c": 19.728}, "sites": [["Ca", "6c", 0, 0, 0.2713], ["N", "3a", 0, 0, 0], ["Cl", "3b", 0, 0, 0.5]], "relaxed_in": "r²SCAN", "starting_structure": "a calculated one from the Materials Project"}, "ground_state": {"method": "r²SCAN", "program": "our DFT code", "energy_above_hull_meV_per_atom": 0, "magnetic_order": "none"}, "notes_on_the_results": {"notes": ["The holes are so heavy that they may hop rather than move in bands, which the calculation assumes.", "The bands are r²SCAN's, corrected by a fit to HSE06's own levels at 58 k-points. Near the edges the fit misses a point that is left out of it by about 2 meV, on average.", "The bands have a gap of 3.50 eV, against a gap of 2.71 eV in r²SCAN with spin–orbit coupling.", "Within 0.3 eV of their top, the valence bands have maxima at Γ (one valley), at Γ (one valley, 0.01 eV lower), at a point near k = (0.31, 0.32, 1.49) (2 valleys, 0.10 eV lower) and at the zone-boundary point k = (0, 0.5, 1) (3 valleys, 0.12 eV lower). Here k is in the reciprocal axes of the conventional cell. Valleys with a barrier of under 15 meV between them count as one.", "The highest power factor is sought among the dopings of 10¹⁷ to 10²¹ per cm³ that give the coefficient the carriers' own sign, and leave the Fermi level within 0.5 eV of the gap. At 300, 600 and 900 K it is still rising at one of those limits.", "The remaining notes are on the crystal's structure and ground state.", "An estimate puts this formula's other structure higher. It rests on a stored DFT result in ABINIT's r²SCAN, shifted by a fit to the scale of our DFT code's r²SCAN. Only the shift depends on a structure that a learned potential relaxed."]}, "run_times": {"this_property": ["Our DFT code, r²SCAN+SOC single point with band energies, 5 runs (4 atoms, 196 k-points): from 7 s (bands at 10 k-points) to 22 s (bands at 98 k-points) on 4 vCPUs (AMD EPYC), summing to 66 s.", "Gaussian-process model of a hybrid's correction to the bands, 3 runs: 1 to 2 s each on 4 vCPUs (AMD EPYC), summing to 4 s.", "Our DFT code, HSE06+SOC single point with band energies, 2 runs (4 atoms, 64 k-points, light settings): 21 s (bands at 28 k-points) and 21 s (bands at 20 k-points) on 16 vCPUs (AMD EPYC).", "BoltzTraP2, band interpolation and Boltzmann transport (4 atoms, 4 bands, 224 irreducible k-points): 6 s on 4 vCPUs (AMD EPYC).", "BoltzTraP2, band interpolation and search for valleys (4 atoms, 4 bands, 224 irreducible k-points): 4 s on 4 vCPUs (AMD EPYC).", "Together these used 17 vCPU-minutes."]}}